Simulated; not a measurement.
{"material": "amorphous B₀.₇Sc₀.₃O₀.₉₁N₀.₃₉ on GaN", "family": "amorphous insulators on GaN and silicon carbide", "design": {"channel": "GaN", "host": "B", "guest": "Sc", "share": 0.3, "nitrogen": 0.3}, "what": "one periodic stack of amorphous B₀.₇Sc₀.₃O₀.₉₁N₀.₃₉ and GaN(0001), with two interfaces", "formula": "Ga120Sc18B42H18N146O60", "method": "Quenched from the melt with the learned potential PET-MAD, and partly relaxed in r²SCAN with the channel's inner planes held. The barriers use this stack's line-up, HSE06 edges for the channel, and dielectric-dependent PBE0 edges for the vibrating glass. The channel is two mirrored halves, whose backs are capped with hydrogen and face each other across a gap.", "check_against_measurements": {"summary": "Barriers for holes were compared with 18 photoemission values from three groups, mostly of simple oxides on GaN. A change of insulator within one group's values was 0.63 eV off, against 1.03 eV for predicting no change, but among the metal oxides alone it was hardly better than predicting no change. Barriers for electrons failed the same check (1.6 eV off, no better than no change), and oxynitrides, the interface's own dipole and the other properties are unchecked.", "properties": {"barrier for holes": {"bar": "missed, with an error in a change of 0.63 eV, where 0.5 was allowed and predicting no change gives 1.03", "least_change_taken_as_resolved": "0.65 eV"}}, "failed": {"barrier for electrons": "an error in a change of 1.63 eV, against a bar of 0.50 and 1.60 for predicting no change"}}, "known_limit": "Against 12 measured cases on GaN and SiC, ten of this method's conduction edges were within about 0.8 eV, as often high as low. MgO's was about 3 eV too low, and that of an oxide of Al and Ti 1.5 eV too high. So a change in the barrier for electrons between insulators was no better than predicting none.", "caveats": ["By our own rule, a cell is partly crystallised if its cations' strongest Bragg peak is over half a perfect crystal's. Glassy ones have 0.15 to 0.4 of it, and some lie between.", "The hybrid's gaps of these glasses can miss those of real films by about 2 eV either way. Silica's is 9.9 eV against a measured 8.9 (Afanas'ev and Stesmans, 2000), and MgO's barriers on GaN are 2.3 eV for holes and 0.1 for electrons, against a measured 1.2 and 2.8 (Supardan and colleagues, 2019)."], "quench_ps": 13.8, "partly_crystallised": false, "strongest_bragg_peak_of_the_cations": 0.121, "barriers_ev": {"electrons": 2.417, "holes": 0.609}, "r2scan_gap_at_one_k_point_ev": 1.891, "largest_force_left_ev_angstrom": 0.149, "structure_from_learned_potential": {"lattice_angstrom": [[9.567, 5.524, 0.0], [-9.567, 5.524, 0.0], [0.0, 0.0, 47.951]], "sites_fractional": [["Ga", 0.9947, 0.4905, 0.5818], ["Ga", 0.1698, 0.8347, 0.5859], ["Ga", 0.9956, 0.9965, 0.5836], ["Ga", 0.1668, 0.3292, 0.578], ["Ga", 0.3271, 0.6628, 0.5868], ["Ga", 0.3314, 0.1615, 0.588], ["Ga", 0.5057, 0.5001, 0.5849], ["Ga", 0.6614, 0.8253, 0.5809], ["Ga", 0.5025, 0.9956, 0.5855], ["Ga", 0.6616, 0.3249, 0.5843], ["Ga", 0.8399, 0.6644, 0.587], ["Ga", 0.8381, 0.1655, 0.5845], ["N", 0.1626, 0.6615, 0.5719], ["N", 0.3365, 0.999, 0.5722], ["N", 0.1646, 0.1617, 0.5714], ["N", 0.3352, 0.4993, 0.573], ["N", 0.4918, 0.8248, 0.5712], ["N", 0.4965, 0.3292, 0.5726], ["N", 0.6739, 0.6631, 0.5708], ["N", 0.8282, 0.9958, 0.5706], ["N", 0.6712, 0.1648, 0.5714], ["N", 0.8284, 0.4938, 0.5719], ["N", 0.0013, 0.8323, 0.5722], ["N", 0.0019, 0.3303, 0.5691], ["Ga", 0.167, 0.667, 0.5311], ["Ga", 0.3338, 0.0001, 0.5316], ["Ga", 0.1671, 0.1643, 0.5302], ["Ga", 0.3355, 0.5023, 0.5306], ["Ga", 0.4981, 0.8328, 0.5307], ["Ga", 0.499, 0.3321, 0.5315], ["Ga", 0.6686, 0.6659, 0.5305], ["Ga", 0.833, 0.0001, 0.5302], ["Ga", 0.6671, 0.1662, 0.5309], ["Ga", 0.8317, 0.4995, 0.5308], ["Ga", 0.0001, 0.8324, 0.5313], ["Ga", 0.9989, 0.3327, 0.5289], ["N", 0.0, 0.5, 0.5176], ["N", 0.1667, 0.8333, 0.5176], ["N", 0.0, 0.0, 0.5176], ["N", 0.1667, 0.3333, 0.5176], ["N", 0.3333, 0.6667, 0.5176], ["N", 0.3333, 0.1667, 0.5176], ["N", 0.5, 0.5, 0.5176], ["N", 0.6667, 0.8333, 0.5176], ["N", 0.5, 0.0, 0.5176], ["N", 0.6667, 0.3333, 0.5176], ["N", 0.8333, 0.6667, 0.5176], ["N", 0.8333, 0.1667, 0.5176], ["Ga", 0.0, 0.5, 0.4768], ["Ga", 0.1667, 0.8333, 0.4768], ["Ga", 0.0, 0.0, 0.4768], ["Ga", 0.1667, 0.3333, 0.4768], ["Ga", 0.3333, 0.6667, 0.4768], ["Ga", 0.3333, 0.1667, 0.4768], ["Ga", 0.5, 0.5, 0.4768], ["Ga", 0.6667, 0.8333, 0.4768], ["Ga", 0.5, 0.0, 0.4768], ["Ga", 0.6667, 0.3333, 0.4768], ["Ga", 0.8333, 0.6667, 0.4768], ["Ga", 0.8333, 0.1667, 0.4768], ["N", 0.1667, 0.6667, 0.4635], ["N", 0.3333, 1.0, 0.4635], ["N", 0.1667, 0.1667, 0.4635], ["N", 0.3333, 0.5, 0.4635], ["N", 0.5, 0.8333, 0.4635], ["N", 0.5, 0.3333, 0.4635], ["N", 0.6667, 0.6667, 0.4635], ["N", 0.8333, 1.0, 0.4635], ["N", 0.6667, 0.1667, 0.4635], ["N", 0.8333, 0.5, 0.4635], ["N", 0.0, 0.8333, 0.4635], ["N", 1.0, 0.3333, 0.4635], ["Ga", 0.1667, 0.6667, 0.4226], ["Ga", 0.3333, 1.0, 0.4226], ["Ga", 0.1667, 0.1667, 0.4226], ["Ga", 0.3333, 0.5, 0.4226], ["Ga", 0.5, 0.8333, 0.4226], ["Ga", 0.5, 0.3333, 0.4226], ["Ga", 0.6667, 0.6667, 0.4226], ["Ga", 0.8333, 1.0, 0.4226], ["Ga", 0.6667, 0.1667, 0.4226], ["Ga", 0.8333, 0.5, 0.4226], ["Ga", 0.0, 0.8333, 0.4226], ["Ga", 1.0, 0.3333, 0.4226], ["N", 0.0, 0.5, 0.4093], ["N", 0.1667, 0.8333, 0.4093], ["N", 0.0, 0.0, 0.4093], ["N", 0.1667, 0.3333, 0.4093], ["N", 0.3333, 0.6667, 0.4093], ["N", 0.3333, 0.1667, 0.4093], ["N", 0.5, 0.5, 0.4093], ["N", 0.6667, 0.8333, 0.4093], ["N", 0.5, 0.0, 0.4093], ["N", 0.6667, 0.3333, 0.4093], ["N", 0.8333, 0.6667, 0.4093], ["N", 0.8333, 0.1667, 0.4093], ["Ga", 0.0, 0.5, 0.3685], ["Ga", 0.1667, 0.8333, 0.3685], ["Ga", 0.0, 0.0, 0.3685], ["Ga", 0.1667, 0.3333, 0.3685], ["Ga", 0.3333, 0.6667, 0.3685], ["Ga", 0.3333, 0.1667, 0.3685], ["Ga", 0.5, 0.5, 0.3685], ["Ga", 0.6667, 0.8333, 0.3685], ["Ga", 0.5, 0.0, 0.3685], ["Ga", 0.6667, 0.3333, 0.3685], ["Ga", 0.8333, 0.6667, 0.3685], ["Ga", 0.8333, 0.1667, 0.3685], ["N", 0.1667, 0.6667, 0.3551], ["N", 0.3333, 1.0, 0.3551], ["N", 0.1667, 0.1667, 0.3551], ["N", 0.3333, 0.5, 0.3551], ["N", 0.5, 0.8333, 0.3551], ["N", 0.5, 0.3333, 0.3551], ["N", 0.6667, 0.6667, 0.3551], ["N", 0.8333, 1.0, 0.3551], ["N", 0.6667, 0.1667, 0.3551], ["N", 0.8333, 0.5, 0.3551], ["N", 0.0, 0.8333, 0.3551], ["N", 1.0, 0.3333, 0.3551], ["H", 0.3333, 1.0, 0.3339], ["H", 0.1667, 0.1667, 0.3339], ["H", 0.3333, 0.5, 0.3339], ["H", 0.5, 0.8333, 0.3339], ["H", 0.6667, 0.6667, 0.3339], ["H", 0.6667, 0.1667, 0.3339], ["H", 0.8333, 0.5, 0.3339], ["H", 0.0, 0.8333, 0.3339], ["H", 1.0, 0.3333, 0.3339], ["Ga", 0.9966, 0.4957, 0.9991], ["Ga", 0.163, 0.8353, 0.0003], ["Ga", 0.9958, 0.9965, 0.0016], ["Ga", 0.1858, 0.3247, 0.0015], ["Ga", 0.323, 0.6556, 0.9993], ["Ga", 0.3466, 0.1792, 0.9952], ["Ga", 0.5043, 0.5094, 0.0018], ["Ga", 0.6646, 0.8369, 0.0008], ["Ga", 0.4969, 0.0175, 0.9984], ["Ga", 0.6553, 0.3199, 0.999], ["Ga", 0.8267, 0.6648, 0.9978], ["Ga", 0.8396, 0.1697, 0.0087], ["N", 0.1611, 0.6652, 0.0127], ["N", 0.3274, 0.0017, 0.0131], ["N", 0.1644, 0.1529, 0.0144], ["N", 0.3341, 0.5003, 0.0153], ["N", 0.4922, 0.8362, 0.0094], ["N", 0.5023, 0.3421, 0.0138], ["N", 0.6704, 0.6749, 0.0143], ["N", 0.8321, 0.9995, 0.0149], ["N", 0.6719, 0.1655, 0.0151], ["N", 0.8269, 0.4948, 0.0109], ["N", 0.9933, 0.828, 0.013], ["N", 0.0125, 0.3335, 0.0128], ["Ga", 0.1663, 0.667, 0.0537], ["Ga", 0.332, 0.001, 0.0536], ["Ga", 0.1672, 0.1645, 0.0544], ["Ga", 0.334, 0.5003, 0.0551], ["Ga", 0.4982, 0.834, 0.0529], ["Ga", 0.4993, 0.3336, 0.0539], ["Ga", 0.6677, 0.6672, 0.0545], ["Ga", 0.8335, 0.9982, 0.0557], ["Ga", 0.6653, 0.1666, 0.0556], ["Ga", 0.8319, 0.4995, 0.0529], ["Ga", 0.999, 0.832, 0.0539], ["Ga", 0.0042, 0.3359, 0.0548], ["N", 0.0, 0.5, 0.0675], ["N", 0.1667, 0.8333, 0.0675], ["N", 0.0, 0.0, 0.0675], ["N", 0.1667, 0.3333, 0.0675], ["N", 0.3333, 0.6667, 0.0675], ["N", 0.3333, 0.1667, 0.0675], ["N", 0.5, 0.5, 0.0675], ["N", 0.6667, 0.8333, 0.0675], ["N", 0.5, 0.0, 0.0675], ["N", 0.6667, 0.3333, 0.0675], ["N", 0.8333, 0.6667, 0.0675], ["N", 0.8333, 0.1667, 0.0675], ["Ga", 0.0, 0.5, 0.1083], ["Ga", 0.1667, 0.8333, 0.1083], ["Ga", 0.0, 0.0, 0.1083], ["Ga", 0.1667, 0.3333, 0.1083], ["Ga", 0.3333, 0.6667, 0.1083], ["Ga", 0.3333, 0.1667, 0.1083], ["Ga", 0.5, 0.5, 0.1083], ["Ga", 0.6667, 0.8333, 0.1083], ["Ga", 0.5, 0.0, 0.1083], ["Ga", 0.6667, 0.3333, 0.1083], ["Ga", 0.8333, 0.6667, 0.1083], ["Ga", 0.8333, 0.1667, 0.1083], ["N", 0.1667, 0.6667, 0.1217], ["N", 0.3333, 1.0, 0.1217], ["N", 0.1667, 0.1667, 0.1217], ["N", 0.3333, 0.5, 0.1217], ["N", 0.5, 0.8333, 0.1217], ["N", 0.5, 0.3333, 0.1217], ["N", 0.6667, 0.6667, 0.1217], ["N", 0.8333, 1.0, 0.1217], ["N", 0.6667, 0.1667, 0.1217], ["N", 0.8333, 0.5, 0.1217], ["N", 0.0, 0.8333, 0.1217], ["N", 1.0, 0.3333, 0.1217], ["Ga", 0.1667, 0.6667, 0.1625], ["Ga", 0.3333, 1.0, 0.1625], ["Ga", 0.1667, 0.1667, 0.1625], ["Ga", 0.3333, 0.5, 0.1625], ["Ga", 0.5, 0.8333, 0.1625], ["Ga", 0.5, 0.3333, 0.1625], ["Ga", 0.6667, 0.6667, 0.1625], ["Ga", 0.8333, 1.0, 0.1625], ["Ga", 0.6667, 0.1667, 0.1625], ["Ga", 0.8333, 0.5, 0.1625], ["Ga", 0.0, 0.8333, 0.1625], ["Ga", 1.0, 0.3333, 0.1625], ["N", 0.0, 0.5, 0.1758], ["N", 0.1667, 0.8333, 0.1758], ["N", 0.0, 0.0, 0.1758], ["N", 0.1667, 0.3333, 0.1758], ["N", 0.3333, 0.6667, 0.1758], ["N", 0.3333, 0.1667, 0.1758], ["N", 0.5, 0.5, 0.1758], ["N", 0.6667, 0.8333, 0.1758], ["N", 0.5, 0.0, 0.1758], ["N", 0.6667, 0.3333, 0.1758], ["N", 0.8333, 0.6667, 0.1758], ["N", 0.8333, 0.1667, 0.1758], ["Ga", 0.0, 0.5, 0.2167], ["Ga", 0.1667, 0.8333, 0.2167], ["Ga", 0.0, 0.0, 0.2167], ["Ga", 0.1667, 0.3333, 0.2167], ["Ga", 0.3333, 0.6667, 0.2167], ["Ga", 0.3333, 0.1667, 0.2167], ["Ga", 0.5, 0.5, 0.2167], ["Ga", 0.6667, 0.8333, 0.2167], ["Ga", 0.5, 0.0, 0.2167], ["Ga", 0.6667, 0.3333, 0.2167], ["Ga", 0.8333, 0.6667, 0.2167], ["Ga", 0.8333, 0.1667, 0.2167], ["N", 0.1667, 0.6667, 0.23], ["N", 0.3333, 1.0, 0.23], ["N", 0.1667, 0.1667, 0.23], ["N", 0.3333, 0.5, 0.23], ["N", 0.5, 0.8333, 0.23], ["N", 0.5, 0.3333, 0.23], ["N", 0.6667, 0.6667, 0.23], ["N", 0.8333, 1.0, 0.23], ["N", 0.6667, 0.1667, 0.23], ["N", 0.8333, 0.5, 0.23], ["N", 0.0, 0.8333, 0.23], ["N", 1.0, 0.3333, 0.23], ["H", 0.3333, 1.0, 0.2513], ["H", 0.1667, 0.1667, 0.2513], ["H", 0.3333, 0.5, 0.2513], ["H", 0.5, 0.8333, 0.2513], ["H", 0.6667, 0.6667, 0.2513], ["H", 0.6667, 0.1667, 0.2513], ["H", 0.8333, 0.5, 0.2513], ["H", 0.0, 0.8333, 0.2513], ["H", 1.0, 0.3333, 0.2513], ["O", 0.122, 0.6354, 0.8352], ["O", 0.3015, 0.7574, 0.8794], ["N", 0.9107, 0.1933, 0.6222], ["O", 0.5276, 0.2331, 0.8595], ["Sc", 0.6203, 0.5638, 0.6909], ["O", 0.677, 0.54, 0.871], ["N", 0.6026, 0.1806, 0.6649], ["N", 0.1434, 0.3875, 0.9299], ["N", 0.0551, 0.5964, 0.886], ["O", 0.9019, 0.7092, 0.6856], ["O", 0.9518, 0.9892, 0.6214], ["B", 0.5781, 0.1303, 0.6364], ["B", 0.6461, 0.3159, 0.6532], ["N", 0.8208, 0.8903, 0.9206], ["O", 0.9171, 0.4293, 0.7811], ["B", 0.7796, 0.5562, 0.6436], ["O", 0.1248, 0.4586, 0.7587], ["B", 0.032, 0.5573, 0.8555], ["O", 0.4172, 0.2814, 0.8038], ["Sc", 0.5631, 0.3963, 0.8362], ["N", 0.0986, 0.281, 0.88], ["O", 0.9142, 0.1683, 0.8448], ["O", 0.2293, 0.3129, 0.7844], ["B", 0.5969, 0.6093, 0.8642], ["Sc", 0.5193, 0.7995, 0.7119], ["B", 0.8369, 0.0211, 0.8468], ["Sc", 0.6357, 0.6935, 0.9332], ["B", 0.8732, 0.388, 0.944], ["B", 0.0259, 0.4061, 0.7785], ["Sc", 0.3559, 0.4372, 0.9424], ["O", 0.611, 0.3291, 0.757], ["N", 0.3425, 0.6651, 0.7373], ["B", 0.5804, 0.1487, 0.8569], ["B", 0.2103, 0.0047, 0.7415], ["O", 0.7552, 0.9486, 0.8258], ["O", 0.1626, 0.8102, 0.6233], ["Sc", 0.8162, 0.4711, 0.7486], ["Sc", 0.9161, 0.8638, 0.6604], ["N", 0.6762, 0.7528, 0.7138], ["O", 0.7038, 0.2217, 0.7105], ["B", 0.1129, 0.0265, 0.6959], ["B", 0.3673, 0.3296, 0.7836], ["O", 0.028, 0.3713, 0.6598], ["O", 0.9171, 0.4049, 0.724], ["O", 0.6725, 0.1094, 0.7797], ["O", 0.2155, 0.0678, 0.7161], ["O", 0.5816, 0.0642, 0.8785], ["Sc", 0.8098, 0.0017, 0.7115], ["O", 0.7028, 0.8744, 0.9627], ["Sc", 0.2851, 0.4352, 0.7409], ["O", 0.5429, 0.5396, 0.6224], ["B", 0.1257, 0.468, 0.9511], ["O", 0.2871, 0.6403, 0.6257], ["B", 0.7112, 0.0706, 0.7561], ["B", 0.6151, 0.6706, 0.6324], ["Sc", 0.0762, 0.6436, 0.6423], ["N", 0.6212, 0.9873, 0.6905], ["O", 0.5517, 0.9444, 0.9188], ["B", 0.9884, 0.6811, 0.7005], ["O", 0.079, 0.9119, 0.7521], ["O", 0.08, 0.6481, 0.6863], ["B", 0.1382, 0.2949, 0.8058], ["O", 0.6796, 0.7045, 0.6579], ["Sc", 0.6008, 0.9038, 0.6508], ["B", 0.8419, 0.2576, 0.719], ["B", 0.7238, 0.6891, 0.7338], ["O", 0.2875, 0.2909, 0.9705], ["O", 0.409, 0.4784, 0.7007], ["Sc", 0.9747, 0.832, 0.9378], ["B", 0.9005, 0.067, 0.6343], ["B", 0.8292, 0.9332, 0.949], ["N", 0.4346, 0.4026, 0.7586], ["Sc", 0.5101, 0.8222, 0.8839], ["O", 0.6038, 0.5061, 0.9184], ["O", 0.5184, 0.5669, 0.965], ["N", 0.8712, 0.6543, 0.6265], ["B", 0.1921, 0.6869, 0.8962], ["B", 0.6018, 0.2136, 0.9488], ["Sc", 0.5427, 0.1931, 0.7918], ["B", 0.1105, 0.9236, 0.8748], ["N", 0.9969, 0.456, 0.9604], ["O", 0.8199, 0.6893, 0.9592], ["B", 0.5656, 0.4211, 0.7495], ["Sc", 0.2874, 0.8207, 0.8389], ["O", 0.625, 0.7865, 0.6187], ["B", 0.0558, 0.2382, 0.8533], ["B", 0.9647, 0.3293, 0.6342], ["Sc", 0.1176, 0.5712, 0.7241], ["B", 0.5707, 0.0628, 0.9078], ["N", 0.1346, 0.0166, 0.6669], ["O", 0.5299, 0.5611, 0.8401], ["O", 0.9175, 0.2201, 0.6975], ["N", 0.1662, 0.4067, 0.7015], ["B", 0.3432, 0.6207, 0.65], ["Sc", 0.5791, 0.93, 0.8106], ["B", 0.1946, 0.7803, 0.9441], ["B", 0.2268, 0.0841, 0.6458], ["O", 0.5821, 0.1768, 0.9215], ["B", 0.7019, 0.5327, 0.8992], ["O", 0.0295, 0.3207, 0.7997], ["Sc", 0.8309, 0.3069, 0.82], ["O", 0.8376, 0.1634, 0.7423], ["O", 0.6292, 0.2717, 0.6236], ["B", 0.1071, 0.3295, 0.9047], ["N", 0.6702, 0.5375, 0.7327], ["O", 0.8843, 0.3947, 0.9152], ["N", 0.2685, 0.5708, 0.9623], ["O", 0.4268, 0.6604, 0.9221], ["O", 0.9122, 0.4352, 0.8503], ["N", 0.1501, 0.8458, 0.9598], ["O", 0.8504, 0.9628, 0.8713], ["O", 0.7422, 0.3182, 0.9569], ["N", 0.9933, 0.6772, 0.7312], ["B", 0.8982, 0.9294, 0.8946], ["B", 0.3348, 0.9698, 0.7797], ["B", 0.9253, 0.5192, 0.9019], ["O", 0.4282, 0.7288, 0.6676], ["O", 0.9731, 0.4455, 0.6203], ["O", 0.9602, 0.99, 0.962], ["O", 0.4542, 0.7457, 0.7861], ["N", 0.3857, 0.9566, 0.8036], ["N", 0.3071, 0.1543, 0.6253], ["O", 0.4748, 0.8345, 0.8432], ["N", 0.5404, 0.0057, 0.6236], ["N", 0.6965, 0.4541, 0.6615], ["B", 0.9719, 0.7866, 0.7446], ["O", 0.8413, 0.7679, 0.7505], ["B", 0.6369, 0.1246, 0.6897], ["O", 0.6464, 0.9408, 0.7446], ["N", 0.2316, 0.7106, 0.9263], ["B", 0.0371, 0.329, 0.6862], ["O", 0.1953, 0.9285, 0.8571], ["O", 0.6357, 0.1332, 0.8317], ["B", 0.3958, 0.7087, 0.763], ["O", 0.8271, 0.0003, 0.6579], ["N", 0.5087, 0.1672, 0.9721], ["O", 0.8427, 0.5792, 0.9055], ["O", 0.9733, 0.977, 0.7021], ["B", 0.2948, 0.4565, 0.6857], ["O", 0.3039, 0.4861, 0.6576], ["N", 0.3312, 0.0313, 0.7563], ["O", 0.6013, 0.7021, 0.8831], ["N", 0.0216, 0.914, 0.8946], ["O", 0.6891, 0.369, 0.8108], ["B", 0.3215, 0.656, 0.9371], ["O", 0.1511, 0.259, 0.8319]]}, "structure_after_r2scan": {"lattice_angstrom": [[9.567, 5.524, 0.0], [-9.567, 5.524, 0.0], [0.0, 0.0, 47.951]], "sites_fractional": [["Ga", 0.9981, 0.4972, 0.5832], ["Ga", 0.1686, 0.8349, 0.587], ["Ga", 0.9967, 0.9995, 0.5842], ["Ga", 0.1662, 0.3316, 0.5789], ["Ga", 0.3319, 0.6673, 0.5868], ["Ga", 0.3339, 0.1669, 0.5881], ["Ga", 0.504, 0.5038, 0.5847], ["Ga", 0.6638, 0.8315, 0.5818], ["Ga", 0.5039, 0.0029, 0.5863], ["Ga", 0.6663, 0.3336, 0.5851], ["Ga", 0.8373, 0.6666, 0.587], ["Ga", 0.8396, 0.1716, 0.5844], ["N", 0.1663, 0.6656, 0.5723], ["N", 0.3354, 0.0015, 0.5728], ["N", 0.1657, 0.1646, 0.5716], ["N", 0.3344, 0.501, 0.5724], ["N", 0.496, 0.8324, 0.5716], ["N", 0.4998, 0.3346, 0.5726], ["N", 0.6721, 0.6679, 0.5708], ["N", 0.8306, 0.0008, 0.5709], ["N", 0.6723, 0.1711, 0.5715], ["N", 0.8322, 0.4985, 0.5716], ["N", 0.0013, 0.8351, 0.5725], ["N", 0.0034, 0.3363, 0.5693], ["Ga", 0.1671, 0.6673, 0.5315], ["Ga", 0.3334, 0.9999, 0.5321], ["Ga", 0.167, 0.1648, 0.5305], ["Ga", 0.3349, 0.5021, 0.5307], ["Ga", 0.4987, 0.8337, 0.5311], ["Ga", 0.4998, 0.333, 0.5316], ["Ga", 0.6685, 0.6667, 0.5307], ["Ga", 0.8331, 0.0004, 0.5305], ["Ga", 0.6671, 0.1672, 0.5312], ["Ga", 0.8324, 0.4998, 0.5311], ["Ga", 0.0001, 0.8328, 0.5317], ["Ga", 0.9992, 0.3338, 0.5293], ["N", 0.0, 0.5, 0.5176], ["N", 0.1667, 0.8333, 0.5176], ["N", 0.0, 0.0, 0.5176], ["N", 0.1667, 0.3333, 0.5176], ["N", 0.3333, 0.6667, 0.5176], ["N", 0.3333, 0.1667, 0.5176], ["N", 0.5, 0.5, 0.5176], ["N", 0.6667, 0.8333, 0.5176], ["N", 0.5, 0.0, 0.5176], ["N", 0.6667, 0.3333, 0.5176], ["N", 0.8333, 0.6667, 0.5176], ["N", 0.8333, 0.1667, 0.5176], ["Ga", 0.0, 0.5, 0.4768], ["Ga", 0.1667, 0.8333, 0.4768], ["Ga", 0.0, 0.0, 0.4768], ["Ga", 0.1667, 0.3333, 0.4768], ["Ga", 0.3333, 0.6667, 0.4768], ["Ga", 0.3333, 0.1667, 0.4768], ["Ga", 0.5, 0.5, 0.4768], ["Ga", 0.6667, 0.8333, 0.4768], ["Ga", 0.5, 0.0, 0.4768], ["Ga", 0.6667, 0.3333, 0.4768], ["Ga", 0.8333, 0.6667, 0.4768], ["Ga", 0.8333, 0.1667, 0.4768], ["N", 0.1667, 0.6667, 0.4635], ["N", 0.3333, 1.0, 0.4635], ["N", 0.1667, 0.1667, 0.4635], ["N", 0.3333, 0.5, 0.4635], ["N", 0.5, 0.8333, 0.4635], ["N", 0.5, 0.3333, 0.4635], ["N", 0.6667, 0.6667, 0.4635], ["N", 0.8333, 1.0, 0.4635], ["N", 0.6667, 0.1667, 0.4635], ["N", 0.8333, 0.5, 0.4635], ["N", 0.0, 0.8333, 0.4635], ["N", 1.0, 0.3333, 0.4635], ["Ga", 0.1667, 0.6667, 0.4226], ["Ga", 0.3333, 1.0, 0.4226], ["Ga", 0.1667, 0.1667, 0.4226], ["Ga", 0.3333, 0.5, 0.4226], ["Ga", 0.5, 0.8333, 0.4226], ["Ga", 0.5, 0.3333, 0.4226], ["Ga", 0.6667, 0.6667, 0.4226], ["Ga", 0.8333, 1.0, 0.4226], ["Ga", 0.6667, 0.1667, 0.4226], ["Ga", 0.8333, 0.5, 0.4226], ["Ga", 0.0, 0.8333, 0.4226], ["Ga", 1.0, 0.3333, 0.4226], ["N", 0.0, 0.5, 0.4093], ["N", 0.1667, 0.8333, 0.4093], ["N", 0.0, 0.0, 0.4093], ["N", 0.1667, 0.3333, 0.4093], ["N", 0.3333, 0.6667, 0.4093], ["N", 0.3333, 0.1667, 0.4093], ["N", 0.5, 0.5, 0.4093], ["N", 0.6667, 0.8333, 0.4093], ["N", 0.5, 0.0, 0.4093], ["N", 0.6667, 0.3333, 0.4093], ["N", 0.8333, 0.6667, 0.4093], ["N", 0.8333, 0.1667, 0.4093], ["Ga", 0.0, 0.5, 0.3685], ["Ga", 0.1667, 0.8333, 0.3685], ["Ga", 0.0, 0.0, 0.3685], ["Ga", 0.1667, 0.3333, 0.3685], ["Ga", 0.3333, 0.6667, 0.3685], ["Ga", 0.3333, 0.1667, 0.3685], ["Ga", 0.5, 0.5, 0.3685], ["Ga", 0.6667, 0.8333, 0.3685], ["Ga", 0.5, 0.0, 0.3685], ["Ga", 0.6667, 0.3333, 0.3685], ["Ga", 0.8333, 0.6667, 0.3685], ["Ga", 0.8333, 0.1667, 0.3685], ["N", 0.1667, 0.6667, 0.3551], ["N", 0.3333, 1.0, 0.3551], ["N", 0.1667, 0.1667, 0.3551], ["N", 0.3333, 0.5, 0.3551], ["N", 0.5, 0.8333, 0.3551], ["N", 0.5, 0.3333, 0.3551], ["N", 0.6667, 0.6667, 0.3551], ["N", 0.8333, 1.0, 0.3551], ["N", 0.6667, 0.1667, 0.3551], ["N", 0.8333, 0.5, 0.3551], ["N", 0.0, 0.8333, 0.3551], ["N", 1.0, 0.3333, 0.3551], ["H", 0.3333, 1.0, 0.3339], ["H", 0.1667, 0.1667, 0.3339], ["H", 0.3333, 0.5, 0.3339], ["H", 0.5, 0.8333, 0.3339], ["H", 0.6667, 0.6667, 0.3339], ["H", 0.6667, 0.1667, 0.3339], ["H", 0.8333, 0.5, 0.3339], ["H", 0.0, 0.8333, 0.3339], ["H", 1.0, 0.3333, 0.3339], ["Ga", 0.9955, 0.4942, 0.9997], ["Ga", 0.1622, 0.8347, 0.0005], ["Ga", 0.9962, 0.9943, 0.0012], ["Ga", 0.1882, 0.3259, 0.001], ["Ga", 0.3213, 0.654, 0.9978], ["Ga", 0.3499, 0.1787, 0.9946], ["Ga", 0.503, 0.5137, 0.9995], ["Ga", 0.6631, 0.8342, 0.0004], ["Ga", 0.493, 0.0128, 0.9988], ["Ga", 0.6592, 0.3226, 0.9991], ["Ga", 0.8296, 0.663, 1.0], ["Ga", 0.8398, 0.1684, 0.008], ["N", 0.1608, 0.6642, 0.0127], ["N", 0.326, 0.0006, 0.0139], ["N", 0.166, 0.1534, 0.0136], ["N", 0.3342, 0.5017, 0.0149], ["N", 0.4912, 0.8345, 0.0095], ["N", 0.506, 0.3456, 0.0125], ["N", 0.6698, 0.6736, 0.0143], ["N", 0.8322, 0.9983, 0.0148], ["N", 0.6715, 0.1653, 0.0146], ["N", 0.8285, 0.4929, 0.0126], ["N", 0.995, 0.829, 0.0141], ["N", 0.0131, 0.3323, 0.013], ["Ga", 0.1664, 0.667, 0.0535], ["Ga", 0.3315, 0.0007, 0.0537], ["Ga", 0.1673, 0.1643, 0.0538], ["Ga", 0.334, 0.5008, 0.0546], ["Ga", 0.4975, 0.8335, 0.0525], ["Ga", 0.4999, 0.3348, 0.0532], ["Ga", 0.667, 0.6668, 0.0542], ["Ga", 0.8334, 0.998, 0.0553], ["Ga", 0.6654, 0.1666, 0.0551], ["Ga", 0.8322, 0.4991, 0.0534], ["Ga", 0.9996, 0.8325, 0.0542], ["Ga", 0.0045, 0.3356, 0.0546], ["N", 0.0, 0.5, 0.0675], ["N", 0.1667, 0.8333, 0.0675], ["N", 0.0, 0.0, 0.0675], ["N", 0.1667, 0.3333, 0.0675], ["N", 0.3333, 0.6667, 0.0675], ["N", 0.3333, 0.1667, 0.0675], ["N", 0.5, 0.5, 0.0675], ["N", 0.6667, 0.8333, 0.0675], ["N", 0.5, 0.0, 0.0675], ["N", 0.6667, 0.3333, 0.0675], ["N", 0.8333, 0.6667, 0.0675], ["N", 0.8333, 0.1667, 0.0675], ["Ga", 0.0, 0.5, 0.1083], ["Ga", 0.1667, 0.8333, 0.1083], ["Ga", 0.0, 0.0, 0.1083], ["Ga", 0.1667, 0.3333, 0.1083], ["Ga", 0.3333, 0.6667, 0.1083], ["Ga", 0.3333, 0.1667, 0.1083], ["Ga", 0.5, 0.5, 0.1083], ["Ga", 0.6667, 0.8333, 0.1083], ["Ga", 0.5, 0.0, 0.1083], ["Ga", 0.6667, 0.3333, 0.1083], ["Ga", 0.8333, 0.6667, 0.1083], ["Ga", 0.8333, 0.1667, 0.1083], ["N", 0.1667, 0.6667, 0.1217], ["N", 0.3333, 1.0, 0.1217], ["N", 0.1667, 0.1667, 0.1217], ["N", 0.3333, 0.5, 0.1217], ["N", 0.5, 0.8333, 0.1217], ["N", 0.5, 0.3333, 0.1217], ["N", 0.6667, 0.6667, 0.1217], ["N", 0.8333, 1.0, 0.1217], ["N", 0.6667, 0.1667, 0.1217], ["N", 0.8333, 0.5, 0.1217], ["N", 0.0, 0.8333, 0.1217], ["N", 1.0, 0.3333, 0.1217], ["Ga", 0.1667, 0.6667, 0.1625], ["Ga", 0.3333, 1.0, 0.1625], ["Ga", 0.1667, 0.1667, 0.1625], ["Ga", 0.3333, 0.5, 0.1625], ["Ga", 0.5, 0.8333, 0.1625], ["Ga", 0.5, 0.3333, 0.1625], ["Ga", 0.6667, 0.6667, 0.1625], ["Ga", 0.8333, 1.0, 0.1625], ["Ga", 0.6667, 0.1667, 0.1625], ["Ga", 0.8333, 0.5, 0.1625], ["Ga", 0.0, 0.8333, 0.1625], ["Ga", 1.0, 0.3333, 0.1625], ["N", 0.0, 0.5, 0.1758], ["N", 0.1667, 0.8333, 0.1758], ["N", 0.0, 0.0, 0.1758], ["N", 0.1667, 0.3333, 0.1758], ["N", 0.3333, 0.6667, 0.1758], ["N", 0.3333, 0.1667, 0.1758], ["N", 0.5, 0.5, 0.1758], ["N", 0.6667, 0.8333, 0.1758], ["N", 0.5, 0.0, 0.1758], ["N", 0.6667, 0.3333, 0.1758], ["N", 0.8333, 0.6667, 0.1758], ["N", 0.8333, 0.1667, 0.1758], ["Ga", 0.0, 0.5, 0.2167], ["Ga", 0.1667, 0.8333, 0.2167], ["Ga", 0.0, 0.0, 0.2167], ["Ga", 0.1667, 0.3333, 0.2167], ["Ga", 0.3333, 0.6667, 0.2167], ["Ga", 0.3333, 0.1667, 0.2167], ["Ga", 0.5, 0.5, 0.2167], ["Ga", 0.6667, 0.8333, 0.2167], ["Ga", 0.5, 0.0, 0.2167], ["Ga", 0.6667, 0.3333, 0.2167], ["Ga", 0.8333, 0.6667, 0.2167], ["Ga", 0.8333, 0.1667, 0.2167], ["N", 0.1667, 0.6667, 0.23], ["N", 0.3333, 1.0, 0.23], ["N", 0.1667, 0.1667, 0.23], ["N", 0.3333, 0.5, 0.23], ["N", 0.5, 0.8333, 0.23], ["N", 0.5, 0.3333, 0.23], ["N", 0.6667, 0.6667, 0.23], ["N", 0.8333, 1.0, 0.23], ["N", 0.6667, 0.1667, 0.23], ["N", 0.8333, 0.5, 0.23], ["N", 0.0, 0.8333, 0.23], ["N", 1.0, 0.3333, 0.23], ["H", 0.3333, 1.0, 0.2513], ["H", 0.1667, 0.1667, 0.2513], ["H", 0.3333, 0.5, 0.2513], ["H", 0.5, 0.8333, 0.2513], ["H", 0.6667, 0.6667, 0.2513], ["H", 0.6667, 0.1667, 0.2513], ["H", 0.8333, 0.5, 0.2513], ["H", 0.0, 0.8333, 0.2513], ["H", 1.0, 0.3333, 0.2513], ["O", 0.0844, 0.6288, 0.8341], ["O", 0.2636, 0.7606, 0.8776], ["N", 0.9131, 0.2037, 0.6218], ["O", 0.5121, 0.21, 0.864], ["Sc", 0.5986, 0.5631, 0.6922], ["O", 0.6381, 0.5176, 0.8744], ["N", 0.6139, 0.202, 0.6657], ["N", 0.1289, 0.3707, 0.9318], ["N", 0.0165, 0.5946, 0.8846], ["O", 0.9575, 0.7477, 0.6791], ["O", 0.9611, 0.0047, 0.6223], ["B", 0.5875, 0.1546, 0.6369], ["B", 0.6562, 0.3399, 0.655], ["N", 0.8138, 0.8796, 0.9211], ["O", 0.8989, 0.433, 0.7813], ["B", 0.7487, 0.5898, 0.6463], ["O", 0.12, 0.4789, 0.7615], ["B", 0.9958, 0.5487, 0.8544], ["O", 0.4006, 0.2808, 0.8043], ["Sc", 0.5346, 0.3672, 0.8393], ["N", 0.0753, 0.262, 0.8818], ["O", 0.9046, 0.1543, 0.8436], ["O", 0.2255, 0.3343, 0.7862], ["B", 0.5656, 0.5897, 0.8643], ["Sc", 0.5168, 0.8111, 0.711], ["B", 0.8225, 0.0085, 0.848], ["Sc", 0.5989, 0.7327, 0.93], ["B", 0.8577, 0.3882, 0.9451], ["B", 0.0135, 0.4184, 0.7798], ["Sc", 0.3602, 0.4502, 0.9416], ["O", 0.6094, 0.3524, 0.7571], ["N", 0.3417, 0.6745, 0.737], ["B", 0.5633, 0.1247, 0.8604], ["B", 0.2178, 0.0344, 0.7414], ["O", 0.7296, 0.9314, 0.8286], ["O", 0.1486, 0.8044, 0.6241], ["Sc", 0.8145, 0.4866, 0.7477], ["Sc", 0.9415, 0.9049, 0.6621], ["N", 0.6793, 0.7695, 0.7106], ["O", 0.6976, 0.2317, 0.713], ["B", 0.1245, 0.0663, 0.6971], ["B", 0.3623, 0.3467, 0.7855], ["O", 0.0221, 0.3667, 0.6609], ["O", 0.9152, 0.416, 0.7251], ["O", 0.6642, 0.1139, 0.7815], ["O", 0.2249, 0.1106, 0.7178], ["O", 0.5486, 0.0251, 0.8814], ["Sc", 0.8085, 0.0152, 0.7131], ["O", 0.7069, 0.887, 0.963], ["Sc", 0.276, 0.4438, 0.7435], ["O", 0.5328, 0.5542, 0.6218], ["B", 0.1082, 0.4552, 0.9514], ["O", 0.3317, 0.6668, 0.6249], ["B", 0.7077, 0.0785, 0.7577], ["B", 0.6212, 0.6824, 0.6313], ["Sc", 0.0229, 0.6495, 0.645], ["N", 0.62, 0.0025, 0.6913], ["O", 0.5517, 0.8979, 0.9184], ["B", 0.0121, 0.6999, 0.6989], ["O", 0.0888, 0.9274, 0.7498], ["O", 0.0926, 0.6477, 0.6871], ["B", 0.1309, 0.3133, 0.8072], ["O", 0.7015, 0.6918, 0.6552], ["Sc", 0.6056, 0.9277, 0.6512], ["B", 0.8369, 0.2679, 0.721], ["B", 0.7274, 0.7116, 0.7317], ["O", 0.3055, 0.308, 0.9711], ["O", 0.3963, 0.4809, 0.7031], ["Sc", 0.9568, 0.806, 0.9377], ["B", 0.9036, 0.08, 0.6343], ["B", 0.831, 0.9285, 0.9492], ["N", 0.4359, 0.4282, 0.7618], ["Sc", 0.4637, 0.7932, 0.8793], ["O", 0.5746, 0.5244, 0.9214], ["O", 0.5074, 0.6052, 0.9655], ["N", 0.8489, 0.6408, 0.6251], ["B", 0.1545, 0.6832, 0.8942], ["B", 0.5971, 0.1943, 0.9504], ["Sc", 0.5243, 0.1997, 0.7867], ["B", 0.0925, 0.9167, 0.8727], ["N", 0.9804, 0.4439, 0.9614], ["O", 0.8281, 0.6713, 0.9624], ["B", 0.5639, 0.4461, 0.751], ["Sc", 0.2527, 0.8125, 0.8359], ["O", 0.6458, 0.8077, 0.6207], ["B", 0.0414, 0.2338, 0.8541], ["B", 0.9676, 0.3382, 0.6348], ["Sc", 0.118, 0.5799, 0.725], ["B", 0.5693, 0.0224, 0.9101], ["N", 0.151, 0.0688, 0.6681], ["O", 0.4975, 0.5317, 0.8408], ["O", 0.907, 0.2271, 0.6993], ["N", 0.1554, 0.4098, 0.7037], ["B", 0.3595, 0.6349, 0.6503], ["Sc", 0.5641, 0.9275, 0.8116], ["B", 0.177, 0.7701, 0.9441], ["B", 0.2442, 0.1244, 0.6469], ["O", 0.6055, 0.1378, 0.9259], ["B", 0.669, 0.5323, 0.9027], ["O", 0.0177, 0.331, 0.8007], ["Sc", 0.8057, 0.2886, 0.8199], ["O", 0.834, 0.1758, 0.7446], ["O", 0.6422, 0.2955, 0.6246], ["B", 0.0884, 0.3107, 0.9066], ["N", 0.6674, 0.5597, 0.7334], ["O", 0.8663, 0.3978, 0.9164], ["N", 0.2509, 0.5688, 0.9611], ["O", 0.3795, 0.6333, 0.9167], ["O", 0.8848, 0.4194, 0.8501], ["N", 0.1475, 0.8441, 0.9607], ["O", 0.8443, 0.9563, 0.8723], ["O", 0.7246, 0.322, 0.9581], ["N", 0.992, 0.6927, 0.7289], ["B", 0.8914, 0.9186, 0.8949], ["B", 0.3237, 0.978, 0.7789], ["B", 0.894, 0.5164, 0.9024], ["O", 0.4548, 0.7383, 0.6684], ["O", 0.9814, 0.458, 0.6218], ["O", 0.96, 0.9773, 0.962], ["O", 0.4588, 0.7496, 0.7855], ["N", 0.369, 0.9532, 0.8021], ["N", 0.3235, 0.1791, 0.6255], ["O", 0.4338, 0.8122, 0.8402], ["N", 0.5443, 0.0275, 0.6242], ["N", 0.6915, 0.472, 0.6644], ["B", 0.9768, 0.8067, 0.7415], ["O", 0.849, 0.7953, 0.747], ["B", 0.6385, 0.1413, 0.6907], ["O", 0.647, 0.9501, 0.7456], ["N", 0.1946, 0.6929, 0.9243], ["B", 0.0288, 0.3331, 0.6878], ["O", 0.1695, 0.9312, 0.8523], ["O", 0.6275, 0.114, 0.8367], ["B", 0.3994, 0.7176, 0.7624], ["O", 0.8299, 0.0151, 0.6581], ["N", 0.4945, 0.1474, 0.9715], ["O", 0.8086, 0.5721, 0.9086], ["O", 0.9819, 0.0, 0.7028], ["B", 0.2834, 0.464, 0.6879], ["O", 0.2952, 0.4998, 0.6601], ["N", 0.336, 0.0619, 0.7574], ["O", 0.5769, 0.6963, 0.8804], ["N", 0.012, 0.8996, 0.8947], ["O", 0.6588, 0.3439, 0.8131], ["B", 0.2837, 0.6369, 0.9338], ["O", 0.1456, 0.2806, 0.8334]]}, "definitions": "The barrier for holes is the channel's valence edge less the insulator's, and that for electrons is the insulator's conduction edge less the channel's. By our own rule, the glass's valence edge passes over one filled level for every 20 anions, which in oxides usually puts it 0.2 to 0.7 eV under the highest, and with nitrogen can put it further. Its conduction edge passes over up to as many empty levels that are spread over fewer than ten atoms.", "run_times": ["r²SCAN and HSE06 on the channel's crystal (4 atoms): 11 s on 16 vCPUs (Intel Xeon).", "melt, quench and vibrations of the glass with PET-MAD, 6 runs (129 atoms): 2,625 to 3,085 s each on 4 vCPUs (AMD EPYC).", "r²SCAN relaxation of the glass in the DFT code, 6 runs (129 atoms): 164 to 560 s each on 16 vCPUs (AMD EPYC, Intel Xeon).", "levels of the glass in the DFT code, once with HSE06 and twice with dielectric-dependent PBE0, 6 runs (129 atoms): 253 to 499 s each on 16 vCPUs (AMD EPYC).", "melt and quench of the insulator on the channel with PET-MAD, 10 runs (314 atoms): 795 to 2,002 s each on 16 vCPUs (AMD EPYC, Intel Xeon).", "r²SCAN relaxation of the stack in the DFT code, 10 runs (404 atoms): 683 to 1,502 s each on 16 vCPUs (AMD EPYC, Intel Xeon)."]}